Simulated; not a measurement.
{"formula": "FeZrBr6", "space_group": "C2/c", "property": "a calculation that gave no result", "of": {"calculation": "magnetocrystalline anisotropy", "settings": {"functional": "r2SCAN", "self-consistent": false}}, "method": {"name": "magnetocrystalline anisotropy, for the crystal as relaxed in r²SCAN+U+rVV10 (U = 2.5 eV on Fe)", "program": "dft"}, "notes": ["The remaining notes are on the crystal's structure and ground state.", "The crystal's structure is within 0.1 Å of space group P-31c.", "In our tests on five chlorides and bromides, the gap in r²SCAN with a U was up to 1.5 eV too narrow.", "r²SCAN+U+rVV10 can choose the wrong magnetic order, or give one to a crystal that really has none.", "With a U, an order of the d orbitals can distort a crystal far more than it really does."], "structure": {"cell": {"a": 6.607, "b": 11.415, "c": 12.457, "beta": 90.21}, "sites": [["Fe", "4e", 0, 0.0002, 0.25], ["Zr", "4e", 0, 0.3365, 0.25], ["Br", "8f", 0.1508, 0.1673, 0.3712], ["Br", "8f", 0.1722, 0.4926, 0.3738], ["Br", "8f", 0.1728, 0.1597, 0.8711]], "relaxed_in": "r²SCAN+U+rVV10 (U = 2.5 eV on Fe)", "starting_structure": "a calculated one, made by putting other elements into a structure from the Materials Project or the Crystallography Open Database and relaxing it with the learned potential PET-OMat"}, "ground_state": {"method": "r²SCAN+U+rVV10", "program": "dft", "energy_above_hull_meV_per_atom": 0, "magnetic_order": "antiferromagnetic"}, "notes_on_the_results": {"notes": ["The anisotropy is not settled, since r²SCAN loses the gap that the crystal has in its ground state; and since the spins' response to spin–orbit coupling comes out unstable in second variation. The finest k-mesh has 108 points, with a smearing of 0.1 eV. An unstable response may be the method's fault, or the calculated collinear order may be no minimum.", "The remaining notes are on the crystal's structure and ground state.", "The crystal's relaxation began in space group P-31c with 16 atoms in the primitive cell, and didn't keep that symmetry."]}, "run_times": {"this_calculation": ["r²SCAN single point with force-theorem magnetic anisotropy, stopped by an error, 5 runs (16 atoms, spin-polarised): from 2.5 min to 4.9 min (both of those: 32 k-points) on 16 vCPUs (Intel Xeon), summing to 17 min.", "r²SCAN single point with force-theorem magnetic anisotropy (16 atoms, 24 k-points, spin-polarised): 2.1 min on 16 vCPUs (Intel Xeon).", "r²SCAN single point (16 atoms, 24 k-points, spin-polarised): 4.4 min on 4 vCPUs (Intel Xeon).", "r²SCAN single point (16 atoms, 108 k-points, spin-polarised): 2.5 min on 16 vCPUs (Intel Xeon).", "pymatgen, Ewald sums of magnetic dipoles: 2 s on 4 vCPUs (AMD EPYC).", "Together these used 6.0 vCPU-hours."]}}